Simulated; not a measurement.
{"formula": "NaPu4O12", "space_group": "C2/m", "property": "band gap", "method": {"name": "HSE06, without phonons or spin–orbit coupling", "program": "The DFT code, with its own PAW data", "known_error": "We have no test on such magnets, and in our tests on four magnetic dioxides of actinides HSE06 missed the measured gap by 0.3 eV on average."}, "notes": ["HSE06 with spin–orbit coupling isn't set up here for magnets.", "Spin–orbit coupling, which is left out, splits a partly filled f shell, and may change this gap markedly.", "The remaining notes are on the crystal's structure and ground state.", "A partly filled 5f shell has several states in r²SCAN, and a calculation can end in one that is up to 0.1 eV per atom above the lowest, with another gap and another ranking of the magnetic orders. An order of the 5f electrons can distort a crystal far more here than it really does: in our tests it strained a cubic one by 3.5%.", "r²SCAN can give a metal moments that are too large, or that the real one lacks, and can choose the wrong order."], "caution": "The crystal's structure or ground state is in some doubt; see the notes after the results.", "structure": {"cell": {"a": 11.364, "b": 8.133, "c": 8.185, "beta": 133.66}, "sites": [["Na", "2a", 0, 0, 0], ["Pu", "4e", 0.25, 0.25, 0], ["Pu", "4f", 0.25, 0.25, 0.5], ["O", "4i", 0.2153, 0, 0.0194], ["O", "4i", 0.2176, 0, 0.4104], ["O", "8j", 0.0261, 0.2786, 0.8222], ["O", "8j", 0.2051, 0.2037, 0.671]], "relaxed_in": "r²SCAN", "starting_structure": "a calculated one from the Alexandria database"}, "values": {"band_gap_eV": 1.17, "gap_type": null, "least_direct_gap_eV": null, "band_gap_with_spin_orbit_eV": null}, "ground_state": {"method": "r²SCAN", "program": "dft", "energy_above_hull_meV_per_atom": 108, "band_gap_eV": 0.0, "band_gap_with_spin_orbit_eV": 0.0, "magnetic_order": "ferromagnetic"}, "notes_on_the_results": {"notes": ["By itself the majority spin has a gap of 1.17 eV, and the minority spin one of 3.84.", "The band edges were sought over the whole zone, but the least direct gap wasn't.", "HSE06's state is the lowest that the DFT code found in a search among other orbitals, spin states and valences, in the ground state's cell and magnetic order.", "It lies 8.2 meV per atom below the state that HSE06 reaches without a search, which over the whole zone has no gap, or one under 0.05 eV.", "Atoms of Pu whose moments are alike in size in r²SCAN, at about 2.25 μB, have from 2.28 to 2.71 μB in it.", "Its electrons have less symmetry than the structure, which wasn't relaxed in that state.", "A distortion would probably widen the gap.", "The search can miss a lower state, and doesn't try orders of the charges or orbitals that need a larger cell.", "The gap is from a k-mesh of 60 points, and changes by under 1% on one of 168.", "The structure was relaxed as a metal's, since r²SCAN leaves it no gap.", "The remaining notes are on the crystal's structure and ground state.", "The crystal's relaxation began in space group Immm with 17 atoms in the primitive cell, and didn't keep that symmetry.", "The ground state's moments on plutonium are the spins alone, without the orbital moments that spin–orbit coupling brings. The real moments on plutonium, and their order, may be quite different, or they may vanish.", "r²SCAN puts the filled 5f levels of plutonium too high and the empty ones too low, which can close a gap, and then makes its magnetic order unreliable. Such salts are usually insulators, so the real crystal may well have a gap."]}, "run_times": {"this_property": ["HSE06 single point (17 atoms, 60 k-points, spin-polarised): 2.3 min on 16 vCPUs (Intel Xeon).", "HSE06 search for a lower state of the electrons (17 atoms, 60 k-points, spin-polarised): 78 min on 16 vCPUs (Intel Xeon).", "HSE06 single point with a search for the band edges (17 atoms, 60 k-points, spin-polarised): 95 s on 16 vCPUs (Intel Xeon).", "HSE06 single point with a search for the band edges, on a denser k-mesh (17 atoms, 168 k-points, spin-polarised): 6.9 min on 16 vCPUs (Intel Xeon).", "HSE06 single point, repeated for the band edges of the state without a search (17 atoms, 60 k-points, spin-polarised): 3.7 min on 16 vCPUs (Intel Xeon).", "HSE06 single point for the band edges of the state without a search (17 atoms, 60 k-points, spin-polarised): 1.8 min on 16 vCPUs (Intel Xeon).", "Together these used 25 vCPU-hours."]}}